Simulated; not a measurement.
{"formula": "SrFeCmO4", "space_group": "I4mm", "property": "band gap", "method": {"name": "HSE06, without phonons or spin–orbit coupling, but for the values that name the coupling", "program": "dft", "known_error": "We have no test on such magnets, and in our tests on four magnetic dioxides of actinides HSE06 missed the measured gap by 0.3 eV on average."}, "notes": ["Whether the gap is direct is judged in the zone of the magnetic cell, which is twice as large as the crystal's primitive cell and folds its bands.", "Excitations within a partly filled d shell can absorb light far below this gap.", "That is with the moments along c, and is only an estimate, since a magnet's band edges may be other states in the two methods.", "The remaining notes are on the crystal's structure and ground state.", "Nearly all the compounds of Cm from which the hull is built are copies of like elements' compounds, so a missing competing phase is likelier than usual.", "r²SCAN+U can choose the wrong magnetic order, or give one to a crystal that really has none."], "structure": {"cell": {"a": 3.854, "c": 12.427}, "sites": [["Sr", "2a", 0, 0, 0], ["Fe", "2a", 0, 0, 0.3611], ["Cm", "2a", 0, 0, 0.7163], ["O", "2a", 0, 0, 0.1896], ["O", "2a", 0, 0, 0.5297], ["O", "4b", 0, 0.5, 0.3474]], "relaxed_in": "r²SCAN+U (U = 2.5 eV on Fe)", "starting_structure": "a guess, made by putting other elements into another crystal's structure, with its cell estimated from like compounds, by learned potentials and a fit to DFT's volumes"}, "values": {"band_gap_eV": 3.64, "gap_type": "indirect", "least_direct_gap_eV": 3.69, "band_gap_with_spin_orbit_eV": 3.59, "sizes_of_the_largest_moments_within_atomic_spheres_μB": {"Cm": 6.41, "Fe": 3.9, "O": 0.1}}, "ground_state": {"method": "r²SCAN+U", "program": "dft", "energy_above_hull_meV_per_atom": 28, "band_gap_eV": 2.63, "band_gap_with_spin_orbit_eV": 2.58, "magnetic_order": "antiferromagnetic"}, "notes_on_the_results": {"notes": ["The gap with spin–orbit coupling is HSE06's, less the 0.05 eV that the coupling takes from the gap in r²SCAN+U on this structure."]}, "run_times": {"this_property": ["HSE06 single point with band energies (14 atoms, 36 k-points, bands at 5 k-points, spin-polarised): 2.0 min on 16 vCPUs (Intel Xeon)."]}}